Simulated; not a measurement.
{"formula": "MgV2O6", "space_group": "C2/m", "property": "elastic stiffness", "method": {"name": "r²SCAN, from the stresses under strains of about 1% with the atoms relaxed, at 0 K", "program": "dft", "known_error": "In our tests of r²SCAN on semiconductors and insulators without moments, the bulk modulus was typically 6% from the measured one (167 crystals), and the shear modulus 4%, mostly too high (57)."}, "notes": ["The constants are the independent ones, in Voigt's notation, with x along a and y in the plane of a and b.", "The first three moduli are a polycrystal's, as Hill's means of Reuss's and Voigt's bounds, and they give the sound speeds and the Debye temperature. The hydrostatic bulk modulus is a single crystal's, in the limit of zero pressure. The minimum conductivity is Cahill's estimate of what vibrations alone would carry in the same solid fully disordered, at high temperature, and isn't the crystal's.", "An elastically stable crystal can still have unstable vibrations.", "The remaining notes are on the crystal's structure and ground state.", "A real form can lie above another if it is made at high pressure or temperature. DFT can also misrank two forms, as r²SCAN puts rutile above anatase, and hcp Co above bcc.", "In our tests on thirteen oxides of pentavalent V, the gap in r²SCAN was from 13% narrower than the measured one to 30% wider, and more often wider."], "caution": "Some of these results are doubtful; see the notes after them.", "values": {"bulk_modulus_GPa": 58.7, "shear_modulus_GPa": 38.9, "young_modulus_GPa": 95.7, "poisson_ratio": 0.23, "elastically_stable": true, "elastic_constants_GPa": {"C11": 117, "C12": 86.5, "C13": 22.8, "C22": 210, "C23": 76.7, "C33": 85.6, "C44": 59.6, "C55": 50.4, "C66": 55.7, "C15": -14.0, "C25": -41.2, "C35": -49.0, "C46": -2.6}, "density_g_per_cm3": 3.65, "hydrostatic_bulk_modulus_GPa": 30.1, "bulk_modulus_bounds_GPa": [30.1, 87.3], "shear_modulus_bounds_GPa": [29.6, 48.3], "universal_anisotropy_index": 5.1, "bulk_over_shear_modulus": 1.51, "young_moduli_along_x_y_z_GPa": [80.2, 102, 29.9], "linear_compressibilities_along_x_y_z_per_TPa": [9.25, -4.09, 28.0], "longitudinal_sound_speed_km_per_s": 5.51, "transverse_sound_speed_km_per_s": 3.27, "mean_sound_speed_km_per_s": 3.62, "debye_temperature_K": 481, "minimum_lattice_thermal_conductivity_W_per_m_K": 1.3}, "structure": {"cell": {"a": 9.327, "b": 3.439, "c": 6.785, "beta": 111.56}, "sites": [["Mg", "2a", 0, 0, 0], ["V", "4i", 0.1953, 0, 0.6597], ["O", "4i", 0.0418, 0, 0.7268], ["O", "4i", 0.3084, 0, 0.4363], ["O", "4i", 0.3489, 0, 0.8853]], "relaxed_in": "r²SCAN", "starting_structure": "a calculated one from the Open Quantum Materials Database"}, "ground_state": {"method": "r²SCAN", "program": "dft", "energy_above_hull_meV_per_atom": 13, "magnetic_order": "none"}, "notes_on_the_results": {"notes": ["The crystal is so anisotropic that its polycrystal's moduli are only a rough guide.", "The remaining notes are on the crystal's structure and ground state.", "The crystal's relaxation began in space group P-1 with 9 atoms in the primitive cell, and ended within 0.03 Å of the higher symmetry of space group C2/m.", "The crystal lies 13 meV per atom above another structure of this formula, one built by analogy with a form of NiV₂O₆, in space group C2/c."]}, "run_times": {"this_property": ["r²SCAN relaxation in a fixed cell for the elastic constants, 9 runs (9 atoms, 240 k-points): from 6 s to 17 s (both of those: 6 steps) on 16 vCPUs, summing to 99 s."]}}